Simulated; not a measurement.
{"formula": "BiCuSe2", "space_group": "Pnma", "property": "lattice thermal conductivity", "of": {"temperature_K": 600}, "method": {"name": "the phonons' Boltzmann equation with three-phonon, four-phonon and isotope scattering, and wave-like tunnelling between branches, on forces from r²SCAN+rVV10", "program": "The DFT code, phono3py 4.13 and FourPhonon 1.3, with our own scripts for the force constants", "known_error": "In our tests near 300 K, some in PBEsol, crystals that were too anharmonic for this method or had imaginary modes came out at 0.3 to 4 times the measured value."}, "notes": ["The crystal is taken as perfectly ordered, and any mixing of its elements on one kind of site, as in a solid solution, would usually lower the conductivity, and greatly if their masses differ widely.", "An element's sites are numbered in the order in which the structure lists them.", "Wavevectors q are in the reciprocal axes of the conventional cell.", "The vibrations are calculated without spin–orbit coupling, which can shift them with such heavy atoms.", "The remaining notes are on the crystal's structure and ground state.", "The ground state's band edges weren't searched for again with spin–orbit coupling, so its gap with that may be too wide. The ground state's two gaps alone don't show whether spin–orbit coupling has inverted the bands.", "r²SCAN+rVV10 puts Cu's and Ag's filled d levels too high, so such a compound's gap is typically 0.6 to 1.1 eV too narrow, and can close.", "With spin–orbit coupling a gap in r²SCAN+rVV10 is usually too narrow, unless the bands are inverted, so it needn't be nearer the real one than the gap without."], "caution": "Some of these results are doubtful; see the notes after them.", "structure": {"cell": {"a": 6.484, "b": 4.082, "c": 14.851}, "sites": [["Bi", "4c", 0.2299, 0.25, 0.0572], ["Cu", "4c", 0.2485, 0.25, 0.8289], ["Se", "4c", 0.1347, 0.25, 0.4002], ["Se", "4c", 0.3812, 0.25, 0.6774]], "relaxed_in": "r²SCAN+rVV10", "starting_structure": "a calculated one from the Open Quantum Materials Database"}, "values": {"conductivity_W_per_m_K": null}, "ground_state": {"method": "r²SCAN+rVV10", "program": "dft", "energy_above_hull_meV_per_atom": 26, "magnetic_order": "none"}, "notes_on_the_results": {"notes": ["The conductivity isn't settled, since in displacements as large as thermal motion's at 600 K the cubic forces are 33.0% of the harmonic ones, and we trust force constants of the lattice at rest only up to 30%. The fitted force constants give no imaginary phonon.", "Its phonons' widths are on average 11.0% of their frequencies, where we trust this perturbation theory only up to 8%. The solution itself came to 0.75 W/(m K), as a mean over directions. That and the figures below may be far off, and count as no values. In our tests, crystals that were too anharmonic mostly came out at 0.4 to 0.9 times their measured conductivities, but CuI at 4 times. The force constants were fitted to the forces in 86 randomly displaced supercells, with Born charges found by perturbation theory with r²SCAN.", "By direction, the solution came to 0.74 W/(m K) along a, 1.08 along b and 0.44 along c.", "The heat capacity is 1.67 MJ/(m³ K). In displacements as large as classical thermal motion's, the cubic forces are 33% of the harmonic ones. The strongest bonds set that figure, which says little of a loosely held atom. Over all the modes, most of which carry little heat, the phonons' widths are on average 11.0% of their frequencies. Four-phonon collisions make 26% of the scattering of those that carry the heat.", "Half of the heat is carried by phonons below 23 cm⁻¹, and nine tenths below 52, in a spectrum that reaches 209. Half is carried by free paths of over 22 nm, in modes that hold 0.56% of the heat capacity. Half is carried by phonons that are faster than 1.4 km/s, and half by those that live longer than 13 ps. These medians follow whichever modes still carry the heat, so more scattering can raise them. Those figures are of the mean over directions. In the worst one, half of the heat is carried by modes that hold 0.20% of the heat capacity, and the carriers' velocities have a median component that way of 0.99 km/s, and their lifetimes a median of 15 ps. In the best, those are 0.48%, 1.2 km/s and 11 ps.", "By frequency, in steps of 10 cm⁻¹ from zero, the shares of the heat are 8, 32, 27, 15, 7, 3, 2 and 2%, with 5% above 80. By branch, counted from the lowest at each wavevector, the first 6 carry 26, 25, 16, 6, 6 and 2%, and the other 42 together 18%.", "These are the 8 modes with the largest shares of the heat on this mesh of 405 wavevectors, each with its number of equivalent wavevectors, its frequency, speed and lifetime, and their joint share: branch 3 at q = (0, 1/15, 0), ×2, 19 cm⁻¹, 3.3 km/s, 36 ps, 4.9%; branch 2 at q = (1/9, 1/15, 0), ×4, 15 cm⁻¹, 1.8 km/s, 43 ps, 3.5%; branch 1 at q = (0, 1/15, 0), ×2, 9 cm⁻¹, 1.7 km/s, 96 ps, 3.5%; branch 3 at q = (1/9, 0, 0), ×2, 19 cm⁻¹, 3.3 km/s, 21 ps, 3.1%; branch 2 at q = (0, 1/15, 0), ×2, 10 cm⁻¹, 1.9 km/s, 60 ps, 2.7%; branch 2 at q = (1/9, 0, 0), ×2, 9 cm⁻¹, 1.5 km/s, 77 ps, 2.5%; branch 2 at q = (1/9, 1/15, 1/3), ×8, 18 cm⁻¹, 1.5 km/s, 20 ps, 2.2%; branch 1 at q = (1/9, 0, 0), ×2, 9 cm⁻¹, 1.4 km/s, 77 ps, 2.1%. The modes nearest Γ also stand for the longer waves that the mesh misses, so their shares, and those of the lowest frequencies, depend on the mesh. The four-phonon rates are sampled at random, so the lifetime and share of a mode that is scattered mostly that way can be far off.", "It would be 34% higher without four-phonon scattering, the same with one isotope of each element, and the same by relaxation times, which treat every collision as resisting the flow. Tunnelling between modes gives 18% of it, or 0.14 W/(m K), which is left out of the shares of the heat above. Our own correction for the longest sound waves, which phono3py's mesh samples poorly, gives 12% of the conductivity. In grains of 100 nm, whose walls scatter every phonon, it is 0.60 W/(m K), or 80% as much. Of the heat in those grains, tunnelling aside, half is carried below 28 cm⁻¹ and nine tenths below 61, and the lowest three branches carry 59%. With the bulk crystal's tunnelling, the conductivity within such a grain is 0.58 W/(m K) along a, 0.85 along b and 0.37 along c. Tunnelling isn't calculated again for the mean values without four-phonon scattering, with one isotope of each element and in grains, but is held at 0.14 W/(m K).", "By the fitted force constants, the lowest optical mode at Γ is 20 cm⁻¹, moving the atoms mostly along b, with 76% of its kinetic energy on Bi and 21% on Se (17% on Se2); and the lowest mode of the waves that double the cell, at q = (0, 0, 1/2), is 15 cm⁻¹, moving the atoms mostly along a, with 50% of its kinetic energy on Bi, 36% on Se (18% on Se1 and 18% on Se2) and 14% on Cu. Under 40 cm⁻¹ the fit can be off by tens of cm⁻¹, and can hide a weak instability.", "At 600 K its phonons are strongly damped. Heat then also shifts their frequencies, which is left out, and can change the value by a third or more.", "A separate calculation of its harmonic spectrum, by frozen waves, found no imaginary mode at its own wavevectors.", "The remaining notes are on the crystal's structure and ground state.", "Learned potentials relaxed some other structures of this formula and put them higher, and DFT didn't calculate them, so one may still be lower."]}, "run_times": {"this_property": ["Drawing of randomly displaced supercells: 2 s on 4 vCPUs (Intel Xeon).", "r²SCAN+rVV10 single point, 90 runs: from 15 s (48 atoms, 4 k-points) to 3.2 min (80 atoms, 16 k-points) on 16 vCPUs (AMD EPYC), summing to 59 min.", "r²SCAN DFPT permittivity and Born charges with their ground state (16 atoms, 100 k-points, 504-point k-mesh for the density and further k-points of its own for the field's response): 7.6 min on 16 vCPUs (AMD EPYC).", "phono3py and FourPhonon, phonon Boltzmann transport with three-phonon scattering and randomly sampled four-phonon processes, after a fit of force constants to given forces (16 atoms, 405 three-phonon q-points): 2.9 min on 16 vCPUs (AMD EPYC).", "Together these used 19 vCPU-hours."]}}